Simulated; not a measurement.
{"formula": "MoRh4Pt2", "space_group": "P1", "property": "Bader charges", "method": {"name": "r²SCAN, with Bader's analysis of the density", "program": "our DFT code", "known_error": "In our tests on over 100 crystals, our DFT code's and VASP's mean charges of an element differed by 0.01 e in the median, and by about 0.3 e at most, in perchlorates, where our DFT code's match a calculation with all the electrons."}, "notes": ["Sites are numbered by element in the order of the structure's list, and are given only where an element's atoms differ by 0.05 e or more.", "A Bader charge is not an oxidation state: in a salt it's usually smaller, and in an alloy it also counts how the atoms share the space.", "Our own script averages the atoms' charges, and gives any maximum of the density on a bond between two like atoms of a non-metal or metalloid to those atoms.", "Electrons between the atoms, as in an electride, count as an atom's unless the density has a maximum there.", "The values leave out spin–orbit coupling."], "values": {"mean_charges_e": {"Mo": 1.16, "Rh": -0.06, "Pt": -0.45}, "charges_of_unlike_sites_e": {"Rh1": -0.08, "Rh2": -0.1, "Rh3": -0.06, "Rh4": -0.14, "Rh5": -0.04, "Rh6": 0.0, "Rh7": -0.03, "Rh8": -0.06, "Pt1": -0.45, "Pt2": -0.48, "Pt3": -0.42, "Pt4": -0.46}, "mean_basin_volumes_Å3": {"Mo": 12.1, "Rh": 14.0, "Pt": 16.2}}, "structure": {"cell": {"a": 5.451, "b": 6.093, "c": 7.223, "alpha": 65.11, "beta": 67.87, "gamma": 77.09}, "sites": [["Mo", "1a", 0, 0, 0], ["Mo", "1a", 0.3571, 0.702, 0.4432], ["Rh", "1a", 0.1401, 0.2852, 0.5866], ["Rh", "1a", 0.2224, 0.4104, 0.8624], ["Rh", "1a", 0.2914, 0.5678, 0.1479], ["Rh", "1a", 0.4944, 0.9924, 0.0184], ["Rh", "1a", 0.5753, 0.1209, 0.2971], ["Rh", "1a", 0.6424, 0.2874, 0.576], ["Rh", "1a", 0.715, 0.4072, 0.8782], ["Rh", "1a", 0.9339, 0.8404, 0.7301], ["Pt", "1a", 0.0727, 0.1305, 0.3024], ["Pt", "1a", 0.4305, 0.8579, 0.7225], ["Pt", "1a", 0.7849, 0.5725, 0.1482], ["Pt", "1a", 0.8663, 0.701, 0.4346]], "relaxed_in": "r²SCAN", "starting_structure": "a calculated one from the Alexandria database"}, "ground_state": {"method": "r²SCAN", "program": "our DFT code", "energy_above_hull_meV_per_atom": 33, "magnetic_order": "none"}, "run_times": {"this_property": ["Our DFT code, r²SCAN single point with Bader charges (14 atoms, 490 k-points): 44 s on 16 vCPUs (AMD EPYC)."]}}